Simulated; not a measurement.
{"formula": "La8CuAg2", "space_group": "C2/m", "property": "Bader charges", "method": {"name": "r²SCAN, with Bader's analysis of the density", "program": "our DFT code", "known_error": "In our tests on over 100 crystals, our DFT code's and VASP's mean charges of an element differed by 0.01 e in the median, and by about 0.3 e at most, in perchlorates, where our DFT code's match a calculation with all the electrons."}, "notes": ["Sites are numbered by element in the order of the structure's list, and are given only where an element's atoms differ by 0.05 e or more.", "A Bader charge is not an oxidation state: in a salt it's usually smaller, and in an alloy it also counts how the atoms share the space.", "Our own script averages the atoms' charges, and gives any maximum of the density on a bond between two like atoms of a non-metal or metalloid to those atoms.", "Electrons between the atoms, as in an electride, count as an atom's unless the density has a maximum there."], "values": {"mean_charges_e": {"La": 0.64, "Cu": -1.68, "Ag": -1.74}, "charges_of_unlike_sites_e": {"La1": 0.48, "La2": 0.85, "La3": 0.59, "La4": 0.66}, "mean_basin_volumes_Å3": {"La": 30.3, "Cu": 29.5, "Ag": 33.8}}, "structure": {"cell": {"a": 19.062, "b": 5.363, "c": 7.071, "beta": 109.89}, "sites": [["La", "4i", 0.0874, 0, 0.4596], ["La", "4i", 0.1666, 0, 0.0087], ["La", "4i", 0.2978, 0, 0.6744], ["La", "4i", 0.4811, 0, 0.2071], ["Cu", "2a", 0, 0, 0], ["Ag", "4i", 0.3302, 0, 0.2697]], "relaxed_in": "r²SCAN", "starting_structure": "a calculated one from the Alexandria database"}, "ground_state": {"method": "r²SCAN", "program": "our DFT code", "energy_above_hull_meV_per_atom": 12, "magnetic_order": "none"}, "run_times": {"this_property": ["Our DFT code, r²SCAN single point with Bader charges (11 atoms, 288 k-points): 26 s on 16 vCPUs (AMD EPYC)."]}}